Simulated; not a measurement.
{"formula": "La8Zn", "space_group": "I4/mmm", "property": "orbital make-up of the electronic states", "method": {"name": "r²SCAN, with Löwdin's projections of the states", "program": "our DFT code", "known_error": "In our tests on 61 crystals, our DFT code and VASP agreed within 0.05 eV on a centre and 1 point on a share nine times in ten, but another choice of orbitals often changes a share by 10 to 60% of itself, and typically moves a centre by 0.1 eV, or by 0.3 for an early metal's d and 0.7 for a metal's p."}, "notes": ["Our DFT code projects the states on free atoms' orbitals, made orthogonal by Löwdin's method, and our own script averages over energy, so counts and shares are approximate.", "A shell's centre is the mean energy of the middle 80% of its filled states, over all its element's atoms, and its marks are the means around their 10% and 90% points. Its count includes its share of the bonds, so a formally empty shell has one too.", "In our tests against measurement (in arXiv:1505.05245 and arXiv:2007.11150), r²SCAN put the d states of Zn and Cd 1.6 to 3.2 eV too high.", "Energies are from the Fermi level, and states are counted down to −12 eV, or −17 for La 5d and Zn 3d. A shell may have gaps between its marks, so its centre is a mean and needn't be a level. Weight in a distant band can pull a mark far out, and the centre too.", "Densities of states are of both spins, and are converged to about 5%, except beside narrow peaks and in dips. Those at the Fermi level are averaged over about 0.1 eV, so beside a steep edge they take in its tail.", "The rest of the states lies in shells that aren't named, such as most elements' outer s, or in no orbital, as between the atoms. Most metals' empty p shells aren't projected on, so their neighbours' counts and shares take in part of that weight.", "The d shell of La is wide enough to take in part of the neighbours' states, so its weight in the filled states and at the Fermi level can be too high.", "The f shell of La is empty in the free atom, so its count is mixed in from other states, and its weight in the filled states and at the Fermi level depends much on the projection."], "structure": {"cell": {"a": 10.954, "c": 5.067}, "sites": [["La", "8h", 0.3312, 0.3312, 0], ["La", "8i", 0.3088, 0, 0], ["Zn", "2a", 0, 0, 0]], "relaxed_in": "r²SCAN", "starting_structure": "a calculated one from the Alexandria database"}, "values": {"filled_shells": {"La 5d": {"electrons_per_atom": 2.4, "centre_eV": -0.95, "lower_mark_eV": -2.1, "upper_mark_eV": -0.2}, "La 4f": {"electrons_per_atom": 0.1, "centre_eV": -0.61, "lower_mark_eV": -1.4, "upper_mark_eV": -0.1}, "Zn 3d": {"electrons_per_atom": 10.0, "centre_eV": -6.86, "lower_mark_eV": -6.9, "upper_mark_eV": -6.8}}, "states_at_the_fermi_level_per_eV_per_atom": 1.38, "mean_states_per_eV_per_atom_in_ranges_from_the_fermi_level": {"−1.5 to 0 eV": 1.45, "−0.3 to 0 eV": 1.38, "0 to 0.3 eV": 1.35, "0 to 1.5 eV": 1.57}, "shares_at_the_fermi_level_percent": {"La 5d": 79, "La 4f": 9, "the rest": 12}, "states_at_the_fermi_level_per_eV_per_atom_of_its_element": {"La 5d": 1.22, "La 4f": 0.14, "Zn 3d": 0.015}}, "ground_state": {"method": "r²SCAN", "program": "our DFT code", "energy_above_hull_meV_per_atom": 82, "magnetic_order": "none"}, "notes_on_the_results": {"notes": ["Within 1.5 eV of the Fermi level the density of states, per eV and atom and averaged over about 0.1 eV, is highest (2.07) at the upper end of that range. Within 1.5 eV of the Fermi level it is lowest (1.14) at −0.35 eV."]}, "run_times": {"this_property": ["Our DFT code, r²SCAN single point with density of states (9 atoms, 8×8×8 k-mesh, 14×14×14 k-mesh for the density of states): 76 s on 16 vCPUs (Intel Xeon)."]}}